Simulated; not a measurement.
{"formula": "Ca2MnPt4Ga3", "space_group": "P-4m2", "property": "magnetic ground state among collinear orders", "method": {"name": "r²SCAN", "program": "dft", "known_error": "On metals of V to Ni other than oxides and halides in our tests, it told rightly whether a magnet has a net moment or is an antiferromagnet in 82 of 96, made strong magnets' net moments 14% too large on average, and gave moments to 13 of 22 that have no magnetic order. Its competing phases and elements may have used any of our builds. Put on one zero, their energies agreed within 0.13 meV per atom in nine of ten, but about one magnetic run in fifty ended in another state."}, "notes": ["The moments are spins alone, and a site's is that within a sphere whose radius is about 0.4 of its atom's shortest bond.", "The values with spin–orbit coupling rest on a further run, with no atom moved and the spins started along c. All the others leave it out.", "Plain r²SCAN's moments in the antiferromagnetic metals that we tested were about right where the measured ones are large, but 1 to 2 μB too high where those are about 2 μB or less. Plain r²SCAN also gives moments, small or large, to many metals that have no magnetic order."], "caution": "Some of these results are doubtful; see the notes after them.", "structure": {"cell": {"a": 4.125, "c": 10.948}, "sites": [["Ca", "2g", 0, 0.5, 0.2534], ["Mn", "1a", 0, 0, 0], ["Pt", "1c", 0.5, 0.5, 0.5], ["Pt", "1d", 0, 0, 0.5], ["Pt", "2g", 0, 0.5, 0.8594], ["Ga", "1b", 0.5, 0.5, 0], ["Ga", "2g", 0, 0.5, 0.6328]], "relaxed_in": "r²SCAN", "starting_structure": "a calculated one from the Alexandria database"}, "values": {"magnetic_order": "antiferromagnetic", "kind_of_order_is_decided_in_this_method": true, "net_moment_μB_per_formula_unit": 0.0, "site_moments_μB": {"Mn": [3.98, -3.98]}, "with_spin_orbit": {"sizes_of_spin_moments_μB": {"Mn": 3.96}}, "without_it_on_the_same_k_points": {"sizes_of_spin_moments_μB": {"Mn": 3.97}}, "list_of_orders": [{"order": "the ground state's order (spins opposed in all of the Mn–Mn pairs at 4.10 Å and all at 11.10 Å)", "energy_meV_per_magnetic_atom": -18.7}, {"order": "spins opposed in half of the Mn–Mn pairs at 4.10 Å and none at 11.10 Å", "energy_meV_per_magnetic_atom": -17.4}, {"order": "spins opposed in half of the Mn–Mn pairs at 4.10 Å and all at 11.10 Å", "energy_meV_per_magnetic_atom": -10.2}, {"order": "parallel spins", "energy_meV_per_magnetic_atom": 0}]}, "ground_state": {"method": "r²SCAN", "program": "dft", "energy_above_hull_meV_per_atom": 9}, "notes_on_the_results": {"notes": ["By their coarse meshes of k-points, the list's energies can be several meV off.", "Spins are opposed in all of the Mn–Mn pairs at 4.12 Å and in none at 5.83 Å. The spins form alternating (111) layers, 2.8 Å apart.", "This is the lowest state found from seven collinear starts. The list's distances and energies, per Mn, are from rougher runs with fewer k-points, on the structure relaxed from parallel spins. With the two compared states relaxed and with the full k-points, this state lies 37 meV per Mn below parallel spins. The list leaves out further states, from +1.8 up."]}}